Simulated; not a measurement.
{"formula": "SrCuF6", "space_group": "R-3m", "property": "relaxed structure and formation energy", "method": {"name": "r²SCAN", "program": "dft", "known_error": "On oxides and halides in our tests, it missed measured formation enthalpies by 0.07 eV per atom and volumes by 1% on average. Its competing phases and elements may have used any of our builds. Put on one zero, their energies agreed within 0.13 meV per atom in nine of ten, but about one magnetic run in fifty ended in another state."}, "notes": ["A learned potential took the relaxation's first steps, and DFT finished it. No distortion of lower symmetry was looked for, except any that an order of spins or orbitals brings, so the crystal may be unstable against one.", "The hull is built from a list of measured and predicted phases of these elements, in the same method. Most of those were relaxed by a learned potential and then loosely by DFT, which in a few left the potential's cell as it was.", "In our tests the cohesive energies of 22 transition metals missed by 0.4 eV per atom on average, and a compound carries its elements' errors in proportion.", "The states at the Fermi level are averaged over about 0.1 eV.", "The formation energy is relative to fcc Sr (ferromagnetic in r²SCAN, unlike the real metal; the moments lower that metal by about 8 meV per Sr atom), fcc Cu and F₂ molecules.", "Our list of phases has no other structure of this formula, so none was compared.", "Without a U, r²SCAN can turn an insulating oxide or halide with moments into a metal.", "r²SCAN can give a metal moments that are too large, or that the real one lacks, and can choose the wrong order."], "caution": "Some of these results are doubtful; see the notes after them.", "values": {"formation_energy_eV_per_atom": -2.431, "energy_above_hull_meV_per_atom": 0, "cohesive_energy_eV_per_atom": 3.8, "band_gap_eV": 0.0, "states_at_fermi_level_per_eV_per_atom": 0.32, "unenhanced_sommerfeld_coefficient_mJ_per_K2_per_mol_of_atoms": 0.75, "density_g_per_cm3": 4.49, "volume_Å3_per_atom": 12.25, "magnetic_order": "ferromagnetic", "kind_of_order_is_decided_in_this_method": false, "net_moment_μB_per_formula_unit": 1.0, "dimensions_of_bonding": 3, "is_polar": false, "nearest_neighbours_Å": {"Cu–F": 1.82, "Sr–F": 2.63}, "neighbours": {"Sr": "12 F (6 at 2.63 and 6 at 2.69 Å)", "Cu": "6 F at 1.82 Å [CuF₆ octahedron, angles 87 to 93°]", "F": "1 Cu at 1.82 Å and 2 Sr at 2.63 and 2.69 Å"}, "shortest_distances_of_other_pairs_Å": {"Sr–Cu": 3.31}, "lowest_mixture_of_other_formulas": [{"formula": "CuF3", "space_group": "R-3c", "share_of_atoms": 0.5, "formation_energy_eV_per_atom": -1.662, "structure_is_from": "our own calculations"}, {"formula": "SrF2", "space_group": "Fm-3m", "share_of_atoms": 0.375, "formation_energy_eV_per_atom": -4.24, "structure_is_from": "the Materials Project"}, {"formula": "F2", "space_group": "C2/c", "share_of_atoms": 0.125, "formation_energy_eV_per_atom": -0.048, "structure_is_from": "the Materials Project"}], "energy_above_that_mixture_meV_per_atom": -4}, "structure": {"cell": {"a": 7.162, "c": 6.618}, "sites": [["Sr", "3a", 0, 0, 0], ["Cu", "3b", 0, 0, 0.5], ["F", "18h", 0.1162, 0.8838, 0.6682]], "relaxed_in": "r²SCAN", "before_relaxation": {"source": "a calculated one from the Alexandria database", "space_group": "R-3", "cell": {"a": 5.214, "c": 14.697}, "sites": [["Sr", "3a", 0, 0, 0], ["Cu", "3b", 0, 0, 0.5], ["F", "18f", 0.0213, 0.4106, 0.0928]]}}, "notes_on_the_results": {"notes": ["The crystal's relaxation moved far from the starting structure.", "The crystal's relaxation began in space group R-3 with 8 atoms in the primitive cell, and ended within 0.03 Å of the higher symmetry of space group R-3m.", "Through its 12 F, Sr shares faces with 2 Cu, edges with 6 Sr, and corners with 6 Cu. Through its 6 F, Cu shares faces with 2 Sr, and corners with 6 Sr.", "The relaxed crystal is itself among the listed phases, one from OQMD.", "The magnetic order is undecided, since the lowest states are too close to rank with confidence.", "The starting structure's symmetry leaves electrons in a partly filled degenerate level, so strains that split it were tried too, and led to this state."]}, "run_times": {"relaxation_and_ground_state": ["The learned potential PET-MAD, first guess at the structure, which DFT may not use (8 atoms): 11 s on 4 vCPUs (AMD EPYC).", "r²SCAN single point, 12 runs: from 5 s (8 atoms, 196 k-points, light settings) to 11 s (16 atoms, 98 k-points, spin-polarised, light settings) on 4 vCPUs (AMD EPYC), summing to 95 s.", "r²SCAN single point, 15 runs (spin-polarised): from 4 s (8 atoms, 210 k-points, light settings) to 36 s (16 atoms, 490 k-points) on 16 vCPUs (AMD EPYC), summing to 2.6 min.", "r²SCAN relaxation, 5 runs (spin-polarised): from 13 s (8 atoms, 432 k-points, 7 steps) to 1.8 min (8 atoms, 432 k-points, 31 steps) on 16 vCPUs (AMD EPYC), summing to 3.8 min.", "r²SCAN single point with band energies, 3 runs (8 atoms, 1,008 k-points, spin-polarised): from 22 s (bands at 52 k-points) to 32 s (bands at 612 k-points) on 16 vCPUs (AMD EPYC), summing to 81 s.", "Together these used 2.2 vCPU-hours."]}}